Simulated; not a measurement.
{"formula": "Ba2MgMoO6", "space_group": "Fm-3m", "property": "point defect", "of": {"defect": "Ba on Mg's site"}, "method": {"name": "HSE06 supercell at one k-point, with the atoms held where r²SCAN left them after a search in PBEsol, and corrected for its size", "program": "VASP 6.6.1, with our DFT code for the band gap and the permittivities, and pydefect 0.10.1 for the correction"}, "notes": ["An electron that might trap itself beside it wasn't sought. This Ba has no valence electron left to give once the defect's charge is 0, so at +2 the further holes are on the host's atoms. Only the nearest neighbours are listed, so longer bonds may be left out.", "In such a compound of Mo, HSE06's gap may be too wide as well as too narrow, and the levels' depths err with it.", "The remaining notes are on the crystal's structure and ground state.", "The gap in r²SCAN is typically 20 to 30% too narrow, by our tests."], "caution": "Some of these results are doubtful; see the notes after them.", "values": {"host_band_gap_eV": 3.46, "stable_charges": [2, 0], "transition_levels": [{"charges": "+2/0", "above_valence_band_eV": 1.46, "below_conduction_band_eV": 2.0}]}, "structure": {"cell": {"a": 8.098}, "sites": [["Ba", "8c", 0.25, 0.25, 0.25], ["Mg", "4a", 0, 0, 0], ["Mo", "4b", 0.5, 0.5, 0.5], ["O", "24e", 0.2618, 0, 0]], "relaxed_in": "r²SCAN", "starting_structure": "a calculated one from the Materials Cloud three-dimensional crystals database, as copied in the data set Massive Atomic Diversity"}, "ground_state": {"method": "r²SCAN", "program": "our DFT code", "energy_above_hull_meV_per_atom": 0, "magnetic_order": "none"}, "notes_on_the_results": {"notes": ["Charges from +2 to −2 were calculated, in a supercell of 60 atoms whose images lie 9.9 Å apart. There, at one mean-value k-point, away from Γ, VASP relaxed 16 defect structures with PBEsol, and then, with r²SCAN, the best at each charge that the defect held. A relaxation stops, often at its first step in the second functional, once it is predicted to gain under 4 meV more in the first or 8 meV in the second, and that gain is counted. One that runs out of steps may have up to 50 meV left. The size correction (after Kumagai and Oba) uses a static permittivity of 23.", "VASP then ran HSE06 on three of the defect's structures and on the perfect cell, with the atoms held. Those are the states that were stable in r²SCAN or might become so, and the hybrid hasn't tested any other charge. The valence-band top is the perfect cell's highest level, moved by r²SCAN's step from its k-point to the true top, and the gap of 3.5 eV is HSE06's by our DFT code.", "As the Fermi level rises through the gap, the defect's charge goes from +2 to 0. (+2/0) lies 1.46 eV above the valence-band top and 2.00 eV below the conduction-band bottom. It takes more than one electron at once (negative U), and there the charge +1 lies 0.30 eV higher. No negative state was found to be stable in the gap.", "Counting from the valence-band top, the study from r²SCAN's energies, in the same gap, has (+2/0) at 1.41 eV.", "At a charge of 0, it has 6 O at 2.32 to 2.41 Å, where Mg had 6 O at 2.12 Å. At a charge of +2, it has 6 O at 2.39 to 2.82 Å, where Mg had 6 O at 2.12 Å, and lies 0.7 Å off the site, and one O atom has moved 1.6 Å away from the defect's site, and two O have formed a bond of 1.47 Å.", "At a charge of +2, HSE06 leaves a force of 0.8 eV/Å, net of any in the perfect cell, on an atom, so that state might gain up to some tenths of an eV by relaxing."], "on_the_method": {"known_error": "This sort of defect wasn't checked systematically, but donors' levels deeper than 0.1 eV were 0.3 eV from measured ones on average, and anion vacancies' 0.5 eV."}}, "run_times": {"this_property": ["Our DFT code, r²SCAN single point (10 atoms, 4×4×4 k-mesh): 5 s on 4 vCPUs (AMD EPYC).", "Our DFT code, HSE06 single point (10 atoms, 4×4×4 k-mesh): 8 s on 16 vCPUs (AMD EPYC).", "Our DFT code, r²SCAN single point with band energies (10 atoms, 5×5×5 k-mesh, bands at 4 k-points): 6 s on 4 vCPUs (Intel Xeon).", "Our DFT code, r²SCAN DFPT Γ-point phonons, permittivity and Born charges with their ground state (10 atoms, 5×5×5 k-mesh, further k-points of its own for the field's response): 22 s on 16 vCPUs (Intel Xeon).", "pydefect, finite-size charge corrections, 16 runs: 2 to 3 s each on 4 vCPUs, summing to 35 s.", "Its runs, timed or not, include those on the perfect crystal, and the semilocal search for the defect's structures."]}}